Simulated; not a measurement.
{"fragment": "Rh(MeCp)", "formula": "RhC6H7", "covered_by": "O*, 6 in the cell, or 5.6 a nm²", "abbreviations": {"MeCp": "methylcyclopentadienyl, C6H7"}, "face": "Rh(211)", "about": "Part of a network of reactions for the thermal atomic layer deposition of Rh on itself. The slab was cut from the crystal at rev-vdW-DF2's lattice (a = 3.811 Å), and is 8.4 Å thick, with its lowest 50% of atoms held. It has (111) terraces three atoms wide, between (100) steps. In rev-vdW-DF2's tests of this slab with Cl, CO and an adatom, a finer k-mesh than the energies' moved an energy of adsorption by up to 0.02 eV (1.3%), a wider cell (where the site was the same) by 0.006 eV (0.4%), and more held layers by 0.03 eV (1.7%), where the percentages are of those energies' mean size. The clean slab has no moment in rev-vdW-DF2, but r²SCAN+rVV10 has a magnetic state that is 2 meV an atom lower, which isn't used.", "method": "Plane-wave PAW DFT in our DFT code. rev-vdW-DF2 made the structures and vibrations, from starts that learned potentials proposed, and r²SCAN+rVV10, optB88-vdW and RPBE are single points on those structures. optB88-vdW is close kin to rev-vdW-DF2, so their agreement shows little. RPBE has no dispersion, so it binds large fragments too weakly, to the slab and to each other. A star marks what is adsorbed. Energies are electronic, with no zero-point energy unless they say so. PET-MAD ran with D3 dispersion. The slab is Rh72, with its lowest 36 atoms held, in a cell of 1.07 nm² by 25 Å, with a dipole correction. Its k-mesh is 2×2 shifted for structures and 3×3 for energies, which are extrapolated from a Gaussian smearing of 0.2 eV. Each energy had a search for lower electronic states. rev-vdW-DF2's also tested for a magnet, and the other methods have spin only where it found one. In a bond or a structure the slab's atoms are marked (s) and the layer's (l), and z is from the slab's highest atom under the layer alone. Atoms count as bonded within 1.22 times the sum of their covalent radii plus 0.1 Å, and hollows of different stacking aren't told apart. Wavenumbers are with the slab held still, so by the reduced mass the stretch of a bond to one of its atoms is too low, by up to about half where that atom is much the lighter. The layer is held still too, so the stretch of a heavy atom's bond to one of its light atoms can be several times too low. The layer's copies are spectators, and whatever the equation names is added to them. Every structure has that same count, which stay whole on the slab but are arranged anew, and its energy is taken against the layer alone, as its own search arranged it, which needn't be the lowest way. What is added can squeeze the spectators into the rest of a small cell, which can cost more than on a wide face at this coverage. Only a metal atom that is added, bare or in a complex, may bond to spectators, and not if one of its ligands is their like. Any other bond to one counts as another species, and so as another step. Whether such a layer would form, or last at a process's temperature, isn't tested here.", "the_layer_alone_in_rev-vdW-DF2": {"copies_by_their_bonds": {"O to 3 Rh": 6}}, "known_errors": ["Against 9 binding energies of H, O and small molecules on Ru, Rh and Ir, derived from measurements, the mean absolute error was 0.33 eV (29% of the mean size) in rev-vdW-DF2, 0.49 (43%) in r²SCAN+rVV10, 0.33 (29%) in optB88-vdW and 0.29 (25%) in RPBE. In rev-vdW-DF2, all of them were too strong. RPBE's error is mostly that of NH₃ and two alkanes, which it binds too weakly or not at all. In rev-vdW-DF2, 7 differences between them of over 0.2 eV (0.61 on average) were 25% off, and 100% had the right sign. So rev-vdW-DF2 missed our pass mark (0.2 eV and 25%, with differences under 50% off and 85% right in sign). Trends between faces are barely tested. No measured case had a halogen, a precursor or a large ligand, or was on Mo or a compound.", "In all 26 whole reactions that were checked against tabulated enthalpies (of metal halides, carbonyls and RuO₄), all four methods put the way from the gaseous precursor to the film too far uphill, by a mean 1.6 to 1.9 eV a molecule (47% to 57% of the mean size). Their spread doesn't show this error, and how it's shared among the steps is unknown.", "That check is of clean faces. Among spectators only two values were checked, water's binding among O on Ru and CO's barrier to burning among O on Rh (with 0.44 of a layer, against the measured 0.5), and the mean absolute error was 0.18 eV (20% of the mean size) in rev-vdW-DF2, 0.33 (37%) in r²SCAN+rVV10, 0.18 (21%) in optB88-vdW and 0.27 (30%) in RPBE. These are too few for a pass.", "A lower arrangement may exist. A fragment that is no step's reactant has seldom had such a start.", "Of 161 random states and tops on covered faces, a search twice as long from another seed found one lower by over 0.1 eV for 29 (18%), by 1.12 eV at most, and only a higher one for 25. It found one for 1 of the 2 that had none.", "In 14 random cases with no spin in the narrower cells, VASP's r²SCAN+rVV10 gave the saddles' heights over their two ends within 0.008 eV of this program's on average (1.0% of their mean size), and 0.04 eV at worst."], "search": "The learned potential PET-MAD relaxed 68 starts, and then 32 changes to the lowest. Some were set aside, as it broke up (1 start). Another learned potential relaxed the lowest again. DFT relaxed 5 of the proposed structures.", "reaction": "Rh(solid) + 6 CH4(g) → Rh(MeCp)* + 8.5 H2(g)", "its_energy_eV": {"covered": {"rev-vdW-DF2": 4.77, "r²SCAN+rVV10": 5.26, "optB88-vdW": 4.7, "RPBE": 6.79, "range": "2.09 eV, 39% of their mean size (0.56 eV without RPBE)", "signs": "agree"}, "clean": {"rev-vdW-DF2": 4.17, "r²SCAN+rVV10": 4.65, "optB88-vdW": 4.22, "RPBE": 6.19}}, "rise_from_the_clean_face_eV": {"rev-vdW-DF2": 0.59, "r²SCAN+rVV10": 0.61, "optB88-vdW": 0.48, "RPBE": 0.6, "range": "0.13 eV, 23% of their mean size (0.13 eV without RPBE)", "signs": "agree"}, "in_rev-vdW-DF2": {"bonded": "Rh to 5 Rh", "bonded_on_the_clean_face": "Rh to 5 Rh; C to 1 Rh (×4)", "bonds_to_the_slab_Å": {"Rh1–Rh(s)": [2.6, 2.67, 2.68, 2.73, 2.77]}, "own_bonds_Å": {"Rh1–C6": 2.24, "C2–C6": 1.49, "Rh1–C7": 2.21, "C6–C7": 1.44, "Rh1–C9": 2.22, "C7–C9": 1.44, "Rh1–C11": 2.21, "C9–C11": 1.43, "Rh1–C13": 2.21, "C6–C13": 1.44, "C11–C13": 1.44}, "bader_charge_e": 0.44, "bader_charges_e": {"Rh1": 0.25, "C2": 0.04, "C6": -0.04, "C7": -0.09, "C9": -0.07, "C11": -0.06, "C13": -0.07}, "work_function_eV": {"the_layer_alone": 5.67, "with_it": 4.5}, "wavenumbers_cm-1": "60 64 101 106 130 132 183 194 306 325 343 356 543 561 612 801 811 840 869 899 906 962 1006 1009 1029 1044 1212 1217 1318 1351 1367 1370 1419 1432 1456 2922 2983 3027 3134 3144 3149 3159", "to_the_nearest_spectators_Å": ["H5–O(l) 2.45", "H5–O(l) 2.74", "C13–O(l) 2.90"], "structure_Å": "Rh1 0.00 0.00 0.74; C2 1.98 -1.82 2.76; H3 2.32 -1.87 3.81; H4 1.53 -2.79 2.50; H5 2.86 -1.67 2.12; C6 1.00 -0.71 2.61; C7 -0.43 -0.80 2.76; H8 -0.99 -1.72 2.92; C9 -0.99 0.52 2.67; H10 -2.04 0.78 2.74; C11 0.08 1.43 2.43; H12 -0.01 2.50 2.29; C13 1.30 0.67 2.39; H14 2.30 1.08 2.23; Rh(s) -1.11 0.92 -1.62; Rh(s) 0.89 -0.81 -1.57; Rh(s) 1.22 1.78 -0.84; Rh(s) -0.57 -2.46 -0.15; Rh(s) -2.58 -0.53 0.01; O(l) 4.46 -0.59 0.60; O(l) 3.23 -3.60 0.22; O(l) 1.97 2.92 0.69"}, "notes": ["Rh(MeCp)* is bound differently on the clean face (Rh to 5 Rh; C to 1 Rh (×4)), so the two faces' values are of unlike states."], "doubts": ["Some of these results are doubtful; see the notes after them."], "notes_on_the_results": {"doubts": ["Rh(MeCp)* on the clean face has a ring that lies on the slab, and holds its Rh by only one carbon, so it's well on the way to splitting."]}, "run_times": ["a search for a fragment's layers with the learned potential PET-MAD (97 atoms): 5,657 s on 16 vCPUs (AMD EPYC).", "anneals by molecular dynamics, and relaxations with a learned potential, and not DFT (78 atoms): 107 s on one shared H100.", "relaxations with a learned potential, and not DFT, 2 runs (78 to 92 atoms): 1 to 2 s each on one shared H100.", "rev-vdW-DF2 relaxation of a slab in our DFT code, 9 runs (78 to 92 atoms): 67 to 698 s each on 16 vCPUs (AMD EPYC, Intel Xeon).", "rev-vdW-DF2 single point on a slab in our DFT code, with a search for lower electronic states, 4 runs (78 to 92 atoms): 56 to 911 s each on 16 vCPUs (AMD EPYC, Intel Xeon).", "a search for a fragment's poses with the learned potential PET-MAD (86 atoms): 648 s on 16 vCPUs (AMD EPYC).", "a search for a fragment's poses among spectators with the learned potential PET-MAD (92 atoms): 334 s on 16 vCPUs (AMD EPYC).", "r²SCAN+rVV10 single point on a slab in our DFT code, with a search for lower electronic states, 2 runs (78 to 92 atoms): 187 to 267 s each on 16 vCPUs (AMD EPYC).", "optB88-vdW single point on a slab in our DFT code, with a search for lower electronic states, 2 runs (78 to 92 atoms): 61 to 75 s each on 16 vCPUs (AMD EPYC).", "RPBE single point on a slab in our DFT code, with a search for lower electronic states, 2 runs (78 to 92 atoms): 69 to 130 s each on 16 vCPUs (AMD EPYC, Intel Xeon).", "rev-vdW-DF2 force constants of an adsorbate by finite differences in our DFT code, 3 runs (92 atoms): 568 to 1,457 s each on 16 vCPUs (AMD EPYC, Intel Xeon)."]}